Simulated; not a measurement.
{"series": "addition to dangling bonds, as the crystal changes (reaction: C₂H₄(g) → C₂H₄*; face: (110); cover of the other sites: H; site: two top atoms that face each other across a trough)", "what_changes": "the crystal", "about": "These values are gathered from the members' own records, and the series may have further members that aren't given here. A pair of members is compared in the methods that have both. The methods disagree on it if two put it in opposite orders, each by more than any stated margin, and it's otherwise too close to tell if one is within that margin. Signs are counted likewise. A percentage is null where the mean size is within the margin. Agreement between methods doesn't show that they're right.", "quantities": [{"quantity": "the barrier from the lowest earlier minimum on the surface to the saddle, in eV", "methods_and_checks": ["Plane-wave PAW DFT on slabs in the DFT code, with no zero-point terms. A learned potential proposed the structures, r²SCAN+rVV10 converged them, and any other method is a single point on those. This sort of step missed our check against measurements. Against the measured activation energy of acetylene's sticking on Si(001), with zero-point terms added and the lowest of our mechanisms, r²SCAN+rVV10 was 0.50 eV too low (311% of its size). On the same structures the error was 0.48 eV (302%) in HSE06-D3(BJ), 0.41 eV (255%) in rev-vdW-DF2, 0.01 eV (6%) in RPBE. An apparent activation energy of sticking is only a rough measure of the saddle's energy from the gas. RPBE has no dispersion term, so can put a state that dispersion binds, as it does a large adsorbed molecule, far too high. The methods' agreement is therefore also counted without it."], "members": [{"member": "Ge, at two top atoms that face each other across a trough (bare Ge and bare Ge)", "r²SCAN+rVV10": 0.21, "HSE06-D3(BJ)": 0.26, "rev-vdW-DF2": 0.15, "RPBE": 0.06}, {"member": "Si, at two top atoms that face each other across a trough (bare Si and bare Si)", "note": "Its own record lists a doubt. Its barrier counts from a state that already has one of the new bonds, so its saddle is only the later part's. Its saddle is very loose, or another motion's.", "r²SCAN+rVV10": 0.37, "HSE06-D3(BJ)": 0.35, "rev-vdW-DF2": 0.35, "RPBE": 0.46}, {"member": "diamond, at two top atoms that face each other across a trough (bare C and bare C)", "r²SCAN+rVV10": 0.33, "HSE06-D3(BJ)": 0.41, "rev-vdW-DF2": 0.32, "RPBE": 0.78, "ωB97M-V": 0.48}], "agreement": {"margin": 0.03, "all methods but RPBE": {"on_each_member's_sign": {"agree": 3, "disagree": 0}, "on_each_pair's_order": {"agree": 2, "disagree": 1}}, "all methods": {"on_each_member's_sign": {"agree": 3, "disagree": 0}, "on_each_pair's_order": {"agree": 2, "disagree": 1}}, "HSE06-D3(BJ) against r²SCAN+rVV10": {"on_each_member's_sign": {"agree": 3, "disagree": 0}, "on_each_pair's_order": {"agree": 2, "disagree": 1}, "mean_difference": 0.0367, "mean_absolute_difference_as_percent_of_the_mean_size": 16.5, "mean_absolute_difference_in_changes_between_members_as_percent_of_their_mean_size": 62.5}, "rev-vdW-DF2 against r²SCAN+rVV10": {"on_each_member's_sign": {"agree": 3, "disagree": 0}, "on_each_pair's_order": {"agree": 2, "disagree": 0, "too_close_to_tell": 1}, "mean_difference": -0.03, "mean_absolute_difference_as_percent_of_the_mean_size": 9.9, "mean_absolute_difference_in_changes_between_members_as_percent_of_their_mean_size": 31.2}, "RPBE against r²SCAN+rVV10": {"on_each_member's_sign": {"agree": 3, "disagree": 0}, "on_each_pair's_order": {"agree": 2, "disagree": 1}, "mean_difference": 0.13, "mean_absolute_difference_as_percent_of_the_mean_size": 75.8, "mean_absolute_difference_in_changes_between_members_as_percent_of_their_mean_size": 375.0}}}, {"quantity": "the largest rise on the whole way from the reactants to the products, any desorption included, in eV", "methods_and_checks": ["Plane-wave PAW DFT on slabs in the DFT code, with no zero-point terms. A learned potential proposed the structures, r²SCAN+rVV10 converged them, and any other method is a single point on those. This sort of step missed our check against measurements. Against the measured activation energy of acetylene's sticking on Si(001), with zero-point terms added and the lowest of our mechanisms, r²SCAN+rVV10 was 0.50 eV too low (311% of its size). On the same structures the error was 0.48 eV (302%) in HSE06-D3(BJ), 0.41 eV (255%) in rev-vdW-DF2, 0.01 eV (6%) in RPBE. An apparent activation energy of sticking is only a rough measure of the saddle's energy from the gas. RPBE has no dispersion term, so can put a state that dispersion binds, as it does a large adsorbed molecule, far too high. The methods' agreement is therefore also counted without it."], "members": [{"member": "Ge, at two top atoms that face each other across a trough (bare Ge and bare Ge)", "r²SCAN+rVV10": 0.21, "HSE06-D3(BJ)": 0.26, "rev-vdW-DF2": 0.15, "RPBE": 0.12}, {"member": "Si, at two top atoms that face each other across a trough (bare Si and bare Si)", "note": "Its own record lists a doubt. Its barrier counts from a state that already has one of the new bonds, so its saddle is only the later part's. Its saddle is very loose, or another motion's.", "r²SCAN+rVV10": 0.37, "HSE06-D3(BJ)": 0.35, "rev-vdW-DF2": 0.35, "RPBE": 0.46}, {"member": "diamond, at two top atoms that face each other across a trough (bare C and bare C)", "r²SCAN+rVV10": 0.33, "HSE06-D3(BJ)": 0.41, "rev-vdW-DF2": 0.32, "RPBE": 0.98, "ωB97M-V": 0.48}], "agreement": {"margin": 0.03, "all methods but RPBE": {"on_each_member's_sign": {"agree": 3, "disagree": 0}, "on_each_pair's_order": {"agree": 2, "disagree": 1}}, "all methods": {"on_each_member's_sign": {"agree": 3, "disagree": 0}, "on_each_pair's_order": {"agree": 2, "disagree": 1}}, "HSE06-D3(BJ) against r²SCAN+rVV10": {"on_each_member's_sign": {"agree": 3, "disagree": 0}, "on_each_pair's_order": {"agree": 2, "disagree": 1}, "mean_difference": 0.0367, "mean_absolute_difference_as_percent_of_the_mean_size": 16.5, "mean_absolute_difference_in_changes_between_members_as_percent_of_their_mean_size": 62.5}, "rev-vdW-DF2 against r²SCAN+rVV10": {"on_each_member's_sign": {"agree": 3, "disagree": 0}, "on_each_pair's_order": {"agree": 2, "disagree": 0, "too_close_to_tell": 1}, "mean_difference": -0.03, "mean_absolute_difference_as_percent_of_the_mean_size": 9.9, "mean_absolute_difference_in_changes_between_members_as_percent_of_their_mean_size": 31.2}, "RPBE against r²SCAN+rVV10": {"on_each_member's_sign": {"agree": 3, "disagree": 0}, "on_each_pair's_order": {"agree": 2, "disagree": 1}, "mean_difference": 0.217, "mean_absolute_difference_as_percent_of_the_mean_size": 91.2, "mean_absolute_difference_in_changes_between_members_as_percent_of_their_mean_size": 462.5}}}, {"quantity": "the saddle's energy from the gas, in eV", "methods_and_checks": ["Plane-wave PAW DFT on slabs in the DFT code, with no zero-point terms. A learned potential proposed the structures, r²SCAN+rVV10 converged them, and any other method is a single point on those. This sort of step missed our check against measurements. Against the measured activation energy of acetylene's sticking on Si(001), with zero-point terms added and the lowest of our mechanisms, r²SCAN+rVV10 was 0.50 eV too low (311% of its size). On the same structures the error was 0.48 eV (302%) in HSE06-D3(BJ), 0.41 eV (255%) in rev-vdW-DF2, 0.01 eV (6%) in RPBE. An apparent activation energy of sticking is only a rough measure of the saddle's energy from the gas. RPBE has no dispersion term, so can put a state that dispersion binds, as it does a large adsorbed molecule, far too high. The methods' agreement is therefore also counted without it."], "members": [{"member": "Ge, at two top atoms that face each other across a trough (bare Ge and bare Ge)", "r²SCAN+rVV10": -0.34, "HSE06-D3(BJ)": -0.37, "rev-vdW-DF2": -0.43, "RPBE": 0.12}, {"member": "Si, at two top atoms that face each other across a trough (bare Si and bare Si)", "note": "Its own record lists a doubt. Its barrier counts from a state that already has one of the new bonds, so its saddle is only the later part's. Its saddle is very loose, or another motion's.", "r²SCAN+rVV10": -0.37, "HSE06-D3(BJ)": -0.38, "rev-vdW-DF2": -0.18, "RPBE": 0.38}, {"member": "diamond, at two top atoms that face each other across a trough (bare C and bare C)", "r²SCAN+rVV10": 0.15, "HSE06-D3(BJ)": 0.21, "rev-vdW-DF2": 0.18, "RPBE": 0.98, "ωB97M-V": 0.26}], "agreement": {"margin": 0.03, "all methods but RPBE": {"on_each_member's_sign": {"agree": 3, "disagree": 0}, "on_each_pair's_order": {"agree": 2, "disagree": 0, "too_close_to_tell": 1}}, "all methods": {"on_each_member's_sign": {"agree": 1, "disagree": 2}, "on_each_pair's_order": {"agree": 2, "disagree": 0, "too_close_to_tell": 1}}, "HSE06-D3(BJ) against r²SCAN+rVV10": {"on_each_member's_sign": {"agree": 3, "disagree": 0}, "on_each_pair's_order": {"agree": 2, "disagree": 0, "too_close_to_tell": 1}, "mean_difference": 0.00667, "mean_absolute_difference_as_percent_of_the_mean_size": 11.6, "mean_absolute_difference_in_changes_between_members_as_percent_of_their_mean_size": 17.3}, "rev-vdW-DF2 against r²SCAN+rVV10": {"on_each_member's_sign": {"agree": 3, "disagree": 0}, "on_each_pair's_order": {"agree": 2, "disagree": 0, "too_close_to_tell": 1}, "mean_difference": 0.0433, "mean_absolute_difference_as_percent_of_the_mean_size": 36.0, "mean_absolute_difference_in_changes_between_members_as_percent_of_their_mean_size": 53.8}, "RPBE against r²SCAN+rVV10": {"on_each_member's_sign": {"agree": 1, "disagree": 2}, "on_each_pair's_order": {"agree": 2, "disagree": 0, "too_close_to_tell": 1}, "mean_difference": 0.68, "mean_absolute_difference_as_percent_of_the_mean_size": 237.2, "mean_absolute_difference_in_changes_between_members_as_percent_of_their_mean_size": 71.2}}}, {"quantity": "the adsorption energy, in eV", "methods_and_checks": ["Plane-wave PAW DFT on slabs in the DFT code, with no zero-point terms. A learned potential proposed the structures, r²SCAN+rVV10 converged them, and any other method is a single point on those. This sort of step missed our check against measurements. Against the measured activation energy of acetylene's sticking on Si(001), with zero-point terms added and the lowest of our mechanisms, r²SCAN+rVV10 was 0.50 eV too low (311% of its size). On the same structures the error was 0.48 eV (302%) in HSE06-D3(BJ), 0.41 eV (255%) in rev-vdW-DF2, 0.01 eV (6%) in RPBE. An apparent activation energy of sticking is only a rough measure of the saddle's energy from the gas. RPBE has no dispersion term, so can put a state that dispersion binds, as it does a large adsorbed molecule, far too high. The methods' agreement is therefore also counted without it."], "members": [{"member": "Ge, at two top atoms that face each other across a trough (bare Ge and bare Ge)", "r²SCAN+rVV10": -0.55, "HSE06-D3(BJ)": -0.63, "rev-vdW-DF2": -0.59, "RPBE": 0.06}, {"member": "Si, at two top atoms that face each other across a trough (bare Si and bare Si)", "note": "The gas was only found bound by one of the step's own new bonds."}, {"member": "diamond, at two top atoms that face each other across a trough (bare C and bare C)", "r²SCAN+rVV10": -0.18, "HSE06-D3(BJ)": -0.19, "rev-vdW-DF2": -0.14, "RPBE": 0.2, "ωB97M-V": -0.22}], "agreement": {"margin": 0.03, "all methods but RPBE": {"on_each_member's_sign": {"agree": 2, "disagree": 0}, "on_each_pair's_order": {"agree": 1, "disagree": 0}}, "all methods": {"on_each_member's_sign": {"agree": 0, "disagree": 2}, "on_each_pair's_order": {"agree": 1, "disagree": 0}}, "HSE06-D3(BJ) against r²SCAN+rVV10": {"on_each_member's_sign": {"agree": 2, "disagree": 0}, "on_each_pair's_order": {"agree": 1, "disagree": 0}, "mean_difference": -0.045, "mean_absolute_difference_as_percent_of_the_mean_size": 12.3, "mean_absolute_difference_in_changes_between_members_as_percent_of_their_mean_size": 18.9}, "rev-vdW-DF2 against r²SCAN+rVV10": {"on_each_member's_sign": {"agree": 2, "disagree": 0}, "on_each_pair's_order": {"agree": 1, "disagree": 0}, "mean_difference": 0.0, "mean_absolute_difference_as_percent_of_the_mean_size": 11.0, "mean_absolute_difference_in_changes_between_members_as_percent_of_their_mean_size": 21.6}, "RPBE against r²SCAN+rVV10": {"on_each_member's_sign": {"agree": 0, "disagree": 2}, "on_each_pair's_order": {"agree": 1, "disagree": 0}, "mean_difference": 0.495, "mean_absolute_difference_as_percent_of_the_mean_size": 135.6, "mean_absolute_difference_in_changes_between_members_as_percent_of_their_mean_size": 62.2}}}, {"quantity": "the reaction energy, in eV", "methods_and_checks": ["Plane-wave PAW DFT on slabs in the DFT code, with no zero-point terms. A learned potential proposed the structures, r²SCAN+rVV10 converged them, and any other method is a single point on those. This sort of step missed our check against measurements. Against the measured activation energy of acetylene's sticking on Si(001), with zero-point terms added and the lowest of our mechanisms, r²SCAN+rVV10 was 0.50 eV too low (311% of its size). On the same structures the error was 0.48 eV (302%) in HSE06-D3(BJ), 0.41 eV (255%) in rev-vdW-DF2, 0.01 eV (6%) in RPBE. An apparent activation energy of sticking is only a rough measure of the saddle's energy from the gas. RPBE has no dispersion term, so can put a state that dispersion binds, as it does a large adsorbed molecule, far too high. The methods' agreement is therefore also counted without it."], "members": [{"member": "Ge, at two top atoms that face each other across a trough (bare Ge and bare Ge)", "r²SCAN+rVV10": -2.15, "HSE06-D3(BJ)": -2.3, "rev-vdW-DF2": -1.94, "RPBE": -1.35}, {"member": "Si, at two top atoms that face each other across a trough (bare Si and bare Si)", "note": "Its own record lists a doubt. Its barrier counts from a state that already has one of the new bonds, so its saddle is only the later part's.", "r²SCAN+rVV10": -2.96, "HSE06-D3(BJ)": -3.06, "rev-vdW-DF2": -2.89, "RPBE": -2.23}, {"member": "diamond, at two top atoms that face each other across a trough (bare C and bare C)", "r²SCAN+rVV10": -3.55, "HSE06-D3(BJ)": -3.9, "rev-vdW-DF2": -3.62, "RPBE": -2.46, "ωB97M-V": -4.14}], "agreement": {"margin": 0.03, "all methods but RPBE": {"on_each_member's_sign": {"agree": 3, "disagree": 0}, "on_each_pair's_order": {"agree": 3, "disagree": 0}}, "all methods": {"on_each_member's_sign": {"agree": 3, "disagree": 0}, "on_each_pair's_order": {"agree": 3, "disagree": 0}}, "HSE06-D3(BJ) against r²SCAN+rVV10": {"on_each_member's_sign": {"agree": 3, "disagree": 0}, "on_each_pair's_order": {"agree": 3, "disagree": 0}, "mean_difference": -0.2, "mean_absolute_difference_as_percent_of_the_mean_size": 6.9, "mean_absolute_difference_in_changes_between_members_as_percent_of_their_mean_size": 17.9}, "rev-vdW-DF2 against r²SCAN+rVV10": {"on_each_member's_sign": {"agree": 3, "disagree": 0}, "on_each_pair's_order": {"agree": 3, "disagree": 0}, "mean_difference": 0.07, "mean_absolute_difference_as_percent_of_the_mean_size": 4.0, "mean_absolute_difference_in_changes_between_members_as_percent_of_their_mean_size": 20.0}, "RPBE against r²SCAN+rVV10": {"on_each_member's_sign": {"agree": 3, "disagree": 0}, "on_each_pair's_order": {"agree": 3, "disagree": 0}, "mean_difference": 0.873, "mean_absolute_difference_as_percent_of_the_mean_size": 30.3, "mean_absolute_difference_in_changes_between_members_as_percent_of_their_mean_size": 25.7}}}]}